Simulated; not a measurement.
{"formula": "Ra2YbMoO6", "space_group": "R-3m", "property": "magnetic ordering temperature, exchange couplings and magnons", "method": {"name": "r²SCAN linear response, with a classical Monte Carlo", "program": "The DFT code and UppASD 6.0.2", "known_error": "Our tests had too few crystals with such spins to give its error, but a weak ferromagnet's temperature can be over ten times too high."}, "notes": ["These values belong to the calculated collinear order, which may well not be the real one, and another order would have others.", "The spins are turned slightly, with all the electrons free to relax, and the energy is mapped on E = −Σ J e·e over pairs of unit vectors, so a positive J favours parallel spins.", "The response is on a k-mesh of 729 points, with 112 empty bands and a smearing of 0.1 eV.", "The response leaves out the U with which the crystal was relaxed.", "The Curie–Weiss temperature is much rougher than an ordering temperature, and can have the wrong sign where couplings compete.", "The remaining notes are on the crystal's structure and ground state.", "Nearly all the compounds of Ra from which the hull is built are copies of like elements' compounds, so a missing competing phase is likelier than usual.", "r²SCAN binds trivalent Yb too weakly, by about 0.6 eV for each Yb atom beyond its usual error, and divalent YbCl₂ by 0.4, in our tests against measurement. It also puts Yb's filled 4f levels too high, which narrows the gap of a compound of divalent Yb or closes it.", "r²SCAN+U can choose the wrong magnetic order, or give one to a crystal that really has none.", "With a U, an order of the d orbitals can distort a crystal far more than it really does."], "caution": "Some of these results are doubtful; see the notes after them.", "structure": {"cell": {"a": 5.994, "c": 14.544}, "sites": [["Ra", "6c", 0, 0, 0.2506], ["Yb", "3a", 0, 0, 0], ["Mo", "3b", 0, 0, 0.5], ["O", "18h", 0.1568, 0.8432, 0.5771]], "relaxed_in": "r²SCAN+U (U = 2.7 eV on Mo)", "starting_structure": "a guess, made by putting other elements into another crystal's structure, with its cell estimated from like compounds, by learned potentials and a fit to DFT's volumes"}, "values": {"curie_temperature_K": null}, "ground_state": {"method": "r²SCAN+U", "program": "dft", "energy_above_hull_meV_per_atom": 0, "magnetic_order": "ferrimagnetic"}, "notes_on_the_results": {"notes": ["Because of the f moments of Yb, none of the figures below is given as a value.", "An oxide or a halide without a gap is often a false metal, whose couplings can be far from the real crystal's.", "In this calculation it is a metal. Its spins are Yb 0.57 and Mo 0.57 μB, with what they induce around them. Spin–orbit coupling is left out, and the functional describes the f moments of Yb badly, so what follows may be far from the truth.", "The chief couplings in meV, each with the first atom's number of such neighbours and how their spins lie: Yb–Mo −4.69 (6 at 4.23 Å, opposed), +0.28 (6 at 7.33 Å, opposed); Mo–Mo +3.58 (6 at 5.96 Å, parallel), +4.75 (6 at 5.99 Å, parallel), +1.94 (6 at 8.45 Å, parallel); Yb–Yb −0.26 (6 at 5.99 Å, parallel). They are chosen by strength, number and nearness, and the strongest left out is Mo–Mo −0.33 (6 at 10.29 Å, parallel).", "All of one atom's couplings add up to: Yb +25.3, Mo +82.9 meV. In such a sum each counts as positive where it favours this order. The model fades them out between 7 and 14 Å, and each sum is of the faded ones, though the chief couplings are given whole. In the model, parallel spins lie 27 meV per spin above this order, with the structure held.", "In the model this order is stable against every small turn, so no spiral, canting or other order lies lower.", "In a classical Monte Carlo (UppASD) it orders at 208 K, against 258 K in mean field. Moments this small change their size as they turn, which the model leaves out, so the temperatures may be wrong by a factor of two or more. The Curie–Weiss temperature is +3.1 K.", "Magnons, by UppASD's linear spin-wave theory without anisotropy: their band is 346 meV wide, and long waves travel at 62 km/s. The higher magnons would be broadened by the electrons' spin flips. The model holds these small moments at a fixed size, so its magnons may be far off.", "The remaining notes are on the crystal's structure and ground state.", "The crystal's structure is within 0.1 Å of space group Fm-3m.", "The crystal's relaxation began in space group Fm-3m with 10 atoms in the primitive cell, and didn't keep that symmetry.", "The crystal comes out as a metal with its U, which suits insulators: a U favours moments, and an order of charges or orbitals that would open a gap can be missed."]}, "run_times": {"this_property": ["r²SCAN single point (10 atoms, 98 k-points, spin-polarised, light settings): 3.0 min on 4 vCPUs (Intel Xeon).", "r²SCAN single point with exchange couplings (10 atoms, 9×9×9 k-mesh, spin-polarised): 27 min on 16 vCPUs (Intel Xeon).", "UppASD, classical Heisenberg Monte Carlo temperature scan with the model's ground state and spin waves (2 spins and 152 couplings per cell, supercells of some thousands of spins): 19 s on 16 vCPUs (Intel Xeon).", "Together these used 7.5 vCPU-hours."]}}